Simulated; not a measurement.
{"formula": "Ba3Pt2Bi4", "space_group": "C2/m", "property": "optical response and colour of a metal", "method": {"name": "r²SCAN+rVV10", "program": "dft", "known_error": "In our tests on 21 metals, its reflectance near 633 nm missed the measured one by 4 percentage points in the median, but by 19 to 28 in copper, TiN and AuAl₂, and in an earlier test by 38 in VN."}, "notes": ["The spectrum is that of independent particles, without local fields or spin–orbit coupling. The free electrons' damping isn't calculated, but taken as 0.1 eV. The transitions between bands are smeared by 0.1 eV, and their lifetimes, which would smooth peaks and dips, are left out.", "A reflectance is a flat surface's at normal incidence, and the colour is that of its mirror reflection in daylight. They and ε are means over polarisations. The film is free-standing and has that mean ε, and the sunlight is AM1.5G. The sphere is far smaller than the wavelength, and a value for a range is a mean over photon energy.", "The lowest plasmon is taken as the first energy at which ε₁ rises through zero with an ε₂ under 2, or under 5 if that zero is sharp. The strongest peak of energy loss can lie far higher. Over 8 eV ε₁ often grazes zero, so the plasmon can be many eV wide, and another zero could have counted. Its energy hasn't been tested against measurement."], "caution": "The crystal's structure or ground state is in some doubt; see the notes after the results.", "structure": {"cell": {"a": 12.755, "b": 4.901, "c": 9.688, "beta": 98.42}, "sites": [["Ba", "2a", 0, 0, 0], ["Ba", "4i", 0.3335, 0, 0.3443], ["Pt", "4i", 0.3777, 0, 0.6913], ["Bi", "4i", 0.0479, 0, 0.3607], ["Bi", "4i", 0.3001, 0, 0.9361]], "relaxed_in": "r²SCAN+rVV10", "starting_structure": "a calculated one from the Alexandria database"}, "values": {"unscreened_plasma_energy_of_free_electrons_eV": 1.54, "least_unscreened_plasma_energy_over_polarisations_eV": 0.97, "polarisation_of_plasmon_and_onset": "in the direction in which the crystal conducts best", "lowest_plasmon_eV": 10.63, "interband_onset_eV": null, "reflectance_percent": {"450 nm": 44, "550 nm": 45, "633 nm": 46, "650 nm": 46}, "permittivity_at_633_nm": {"ε1": 4.2, "ε2": 17}, "interband_ε2": {"0.5 eV": 18, "0.75 eV": 12, "1 eV": 18, "1.25 eV": 20, "1.5 eV": 18, "2 eV": 17, "3 eV": 10, "5 eV": 6.9}, "colour_CIELAB": {"L*": 73, "a*": 0, "b*": 2, "C*": 2}, "sunlight_absorbed_by_an_opaque_piece_percent": 54, "daylight_through_a_10_nm_film_percent": 29, "width_of_hyperbolic_range_eV": 0.0, "absorption_of_a_small_sphere_in_water_um2_per_um3": {"400 to 700 nm": 15, "700 to 1350 nm": 4.1}, "mean_interband_ε2_from_800_to_2500_nm": 17}, "ground_state": {"method": "r²SCAN+rVV10", "program": "dft", "energy_above_hull_meV_per_atom": 39, "magnetic_order": "none"}, "notes_on_the_results": {"notes": ["The free electrons' plasma energy is 1.54 eV (1.8 at 36° from c, 1.8 along b and 1.0 at 45° from a). The plasmon is given for light polarised in the direction in which the crystal conducts best. That polarisation's ε₁ first rises through zero at 0.24 eV, but with an ε₂ of 45 that is too damped to count as a plasmon. The lowest zero that is sharp, or has little loss, is the plasmon at 10.63 eV.", "Up to 8 eV, the mean ε₂ of the transitions between bands has a local peak of 21 at 1.2 eV. For light polarised in the direction in which the crystal conducts best, the ε₂ of the transitions between bands is already over 1 at 0.3 eV, the lowest energy that is looked at, so no onset is given. A clear window, in which it stays under 1 just above the plasmon, is looked for only where the plasmon lies under 5 eV.", "At 633 nm, by axis, ε is −1.2 + 26i at 30° from c, 6.0 + 17i along b and 7.8 + 8.3i at 38° from a. Depending on the polarisation, the reflectance runs from 33 to 59%, a contrast of 25 points by the unrounded values.", "The absorption of a small sphere of it in water has no strong, clear peak between 0.5 and 5 eV, but rises to 64 μm² per μm³ by 5 eV. The sphere's plasmon needs ε₁ near −3.5 and a small ε₂.", "From 1.92 eV to 6.22 eV, ε₁ is negative for one polarisation and positive for another, and that is the widest of several such stretches. But to count as hyperbolic it has to be larger in size than ε₂ in both, and no such range is 0.05 eV wide. Within that stretch it comes nearest at 3.48 eV, where ε is −2.5 + 7.7i at 30° from c and 6.0 + 7.2i at 39° from a.", "The remaining notes are on the crystal's structure and ground state.", "Started from a learned potential's guess instead, DFT relaxes the crystal into another form, with space group C2/m and 33.39 Å³ per atom, which is 15 meV per atom lower.", "Another structure of this formula, one from Alexandria in space group C2/m too but with its atoms arranged differently, lies 15 meV per atom below the crystal."]}, "run_times": {"this_property": ["r²SCAN+rVV10 single point with independent-particle optics (9 atoms, 200 k-points, 100-point k-mesh for the optics, 169 bands, k·p interpolation between the k-points): 46 s on 16 vCPUs (AMD EPYC)."]}}